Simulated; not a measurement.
{"formula": "Y6TcO12", "space_group": "R-3", "property": "Bader charges", "method": {"name": "r²SCAN, with Bader's analysis of the density", "program": "our DFT code", "known_error": "In our tests on over 100 crystals, our DFT code's and VASP's mean charges of an element differed by 0.01 e in the median, and by about 0.3 e at most, in perchlorates, where our DFT code's match a calculation with all the electrons."}, "notes": ["Sites are numbered by element in the order of the structure's list, and are given only where an element's atoms differ by 0.05 e or more.", "A Bader charge is not an oxidation state: in a salt it's usually smaller, and in an alloy it also counts how the atoms share the space.", "Our own script averages the atoms' charges, and gives any maximum of the density on a bond between two like atoms of a non-metal or metalloid to those atoms.", "The remaining notes are on the crystal's structure and ground state.", "r²SCAN can choose the wrong magnetic order, or give one to a crystal that really has none."], "caution": "The crystal's structure or ground state is in some doubt; see the notes after the results.", "values": {"mean_charges_e": {"Y": 2.23, "Tc": 2.57, "O": -1.33}, "charges_of_unlike_sites_e": {"O1": -1.44, "O2": -1.22}, "mean_basin_volumes_Å3": {"Y": 12.4, "Tc": 9.2, "O": 14.3}}, "structure": {"cell": {"a": 9.744, "c": 9.316}, "sites": [["Y", "18f", 0.0428, 0.2549, 0.6445], ["Tc", "3a", 0, 0, 0], ["O", "18f", 0.0325, 0.2239, 0.4007], ["O", "18f", 0.0392, 0.1839, 0.8893]], "relaxed_in": "r²SCAN", "starting_structure": "a calculated one from the Open Quantum Materials Database"}, "ground_state": {"method": "r²SCAN", "program": "our DFT code", "energy_above_hull_meV_per_atom": 6, "magnetic_order": "ferromagnetic", "kind_of_order_is_decided_in_this_method": false}, "notes_on_the_results": {"notes": ["The remaining notes are on the crystal's structure and ground state.", "The magnetic order is undecided, since the lowest states are too close to rank with confidence.", "The gap depends on the order: in r²SCAN and on the same k-points, another state, with opposed spins and no net moment, has a gap that is 0.11 eV wider.", "Without a U, the gap in r²SCAN of a compound with moments on an open d shell can be several times too narrow."]}, "run_times": {"this_property": ["Our DFT code, r²SCAN single point with Bader charges (19 atoms, 160 k-points, spin-polarised): 27 s on 16 vCPUs (Intel Xeon)."]}}